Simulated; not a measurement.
{"formula": "Mg2Ir5GeB2", "space_group": "P4/mbm", "property": "relaxed structure and formation energy", "method": {"name": "r²SCAN", "program": "our DFT code", "known_error": "On alloys and other crystals with few anions or none in our tests, it missed measured formation enthalpies by 0.05 eV per atom and volumes by 1.5% on average. Its competing phases and elements may have used one too. Put on one zero, their energies agreed within 0.13 meV per atom in nine of ten, but about one magnetic run in fifty ended in another state."}, "notes": ["A learned potential took the relaxation's first steps, and DFT finished it. No distortion of lower symmetry was looked for, except any that an order of spins or orbitals brings, so the crystal may be unstable against one.", "The values with spin–orbit coupling rest on a further run, with no atom moved. All the others leave it out. In our tests on six compounds, our DFT code and VASP differed by 0.01 eV per atom on average in the coupling's effect on the formation energy.", "The hull is built from a list of measured and predicted phases of these elements, in the same method. Most of those were relaxed by a learned potential and then loosely by DFT, which in a few left the potential's cell as it was.", "In our tests the cohesive energies of 22 transition metals missed by 0.4 eV per atom on average, and a compound carries its elements' errors in proportion.", "The states at the Fermi level are averaged over about 0.1 eV.", "A label such as Ir1 counts that element's sites, in the structure's order.", "Our list of phases has no other structure of this formula, so none was compared."], "structure": {"cell": {"a": 9.407, "c": 2.92}, "sites": [["Mg", "4g", 0.175, 0.675, 0], ["Ir", "2c", 0, 0.5, 0.5], ["Ir", "8j", 0.0727, 0.213, 0.5], ["Ge", "2a", 0, 0, 0], ["B", "4g", 0.375, 0.875, 0]], "relaxed_in": "r²SCAN", "before_relaxation": {"source": "a calculated one from the Materials Project", "space_group": "P4/mbm", "cell": {"a": 9.417, "c": 2.924}, "sites": [["Mg", "4g", 0.1749, 0.6749, 0], ["Ir", "2c", 0, 0.5, 0.5], ["Ir", "8j", 0.0726, 0.2129, 0.5], ["Ge", "2a", 0, 0, 0], ["B", "4g", 0.3748, 0.8748, 0]]}}, "values": {"formation_energy_eV_per_atom": -0.545, "energy_above_hull_meV_per_atom": 0, "cohesive_energy_eV_per_atom": 6.08, "band_gap_eV": 0.0, "states_at_fermi_level_per_eV_per_atom": 0.12, "unenhanced_sommerfeld_coefficient_mJ_per_K2_per_mol_of_atoms": 0.28, "density_g_per_cm3": 14.19, "volume_Å3_per_atom": 12.92, "magnetic_order": "none", "formation_energy_with_spin_orbit_eV_per_atom": -0.52, "band_gap_with_spin_orbit_eV": 0.0, "states_at_fermi_level_with_spin_orbit_per_eV_per_atom": 0.12, "dimensions_of_bonding": 3, "is_polar": false, "nearest_neighbours_Å": {"Ir–B": 2.17, "Ir–Ge": 2.57, "Mg–B": 2.66}, "neighbours": {"Mg": "3 B (1 at 2.66 and 2 at 2.86 Å), 10 Ir (2 at 2.75, 4 at 2.81 and 4 at 2.94 Å) and 2 Mg at 2.92 Å", "Ir1": "4 B at 2.21 Å, 4 Mg at 2.75 Å and 6 Ir (4 at 2.78 and 2 at 2.92 Å)", "Ir2": "2 B at 2.17 Å (85° apart), 2 Ge at 2.57 Å, 6 Ir at 2.78 to 2.99 Å and 4 Mg (2 at 2.81 and 2 at 2.94 Å)", "Ge": "8 Ir at 2.57 Å and 2 Ge at 2.92 Å", "B": "6 Ir (4 at 2.17 and 2 at 2.21 Å) and 3 Mg (1 at 2.66 and 2 at 2.86 Å)"}, "shortest_distances_of_other_pairs_Å": {"Mg–Ge": 3.47}, "lowest_mixture_of_other_formulas": [{"formula": "Mg6Ir11B6", "space_group": "Pmmm", "share_of_atoms": 0.767, "formation_energy_eV_per_atom": -0.522, "structure_is_by_analogy": true}, {"formula": "IrGe", "space_group": "Pnma", "share_of_atoms": 0.2, "formation_energy_eV_per_atom": -0.335, "structure_is_from": "the Materials Project"}, {"formula": "Ir", "share_of_atoms": 0.033}], "energy_above_that_mixture_meV_per_atom": -77}, "notes_on_the_results": {"notes": ["The formation energy is relative to hcp Mg, fcc Ir, diamond Ge and α-rhombohedral B.", "The relaxed crystal is itself among the listed phases, one from the Materials Project, and the Materials Project or the COD lists a sample in its space group.", "No lower state came from starting with parallel spins.", "Its electrons could fill whole bands, but these overlap the next by at least 1.94 eV."]}, "run_times": {"relaxation_and_ground_state": ["Our DFT code, r²SCAN single point, 4 runs (20 atoms): from 11 s (126 k-points, light settings) to 25 s (126 k-points, spin-polarised, light settings) on 4 vCPUs (AMD EPYC), summing to 79 s.", "Our DFT code, r²SCAN single point (20 atoms, 352 k-points): 12 s on 16 vCPUs (AMD EPYC).", "Our DFT code, r²SCAN relaxation, 2 runs (20 atoms): 11 s (144 k-points, 5 steps) and 15 s (352 k-points, 3 steps) on 16 vCPUs (AMD EPYC).", "Our DFT code, r²SCAN single point with band energies (20 atoms, 162 k-points, bands at 114 k-points): 13 s on 16 vCPUs (AMD EPYC).", "Our DFT code, r²SCAN single point with density of states (20 atoms, 90 k-points, 720-point k-mesh for the density of states): 12 s on 16 vCPUs (AMD EPYC).", "Our DFT code, r²SCAN+SOC single point with density of states (20 atoms, 90 k-points, 720-point k-mesh for the density of states): 44 s on 16 vCPUs (AMD EPYC).", "Together these used 34 vCPU-minutes."]}}